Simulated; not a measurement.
{"formula": "Ca3Al2N4", "space_group": "C2/c", "property": "lattice thermal conductivity", "of": {"temperature_K": 600}, "method": {"name": "the phonons' Boltzmann equation with three-phonon, four-phonon and isotope scattering, and wave-like tunnelling between branches, on forces from r²SCAN", "program": "The DFT code, phono3py 4.13 and FourPhonon 1.3, with our own scripts for the force constants", "known_error": "In our test of r²SCAN near 300 K on 44 crystals that are bonded in three dimensions, it lay typically 13% above single crystals' measured values and 50% above polycrystals', and one in ten was off by a factor of 2."}, "notes": ["The conductivity is a mean over directions, for the perfect lattice as it is at 0 K, whether or not that survives to this temperature.", "The force constants were fitted to the forces in 78 randomly displaced supercells, with Born charges found by perturbation theory with r²SCAN.", "The strongest bonds set the cubic forces' share, which says little of a loosely held atom.", "The carriers' medians are weighted by the heat that each mode carries, and that of the free path needn't be the product of the other two. These medians follow whichever modes still carry the heat, so more scattering can raise them.", "Branches are counted from the lowest at each wavevector.", "The phonons' mesh has 350 wavevectors, and a listed mode's share of the heat is that of all its equivalent wavevectors together. The modes nearest Γ also stand for the longer waves that the mesh misses, so their shares, and those of the lowest frequencies, depend on the mesh. The four-phonon rates are sampled at random, so the lifetime and share of a mode that is scattered mostly that way can be far off.", "Tunnelling between branches is in the conductivity, and is left out of the shares of the heat and of the medians.", "The grains' walls are taken to scatter every phonon. The values by axis within one grain have the bulk crystal's tunnelling.", "An element's sites are numbered in the order in which the structure lists them.", "Wavevectors q are in the reciprocal axes of the conventional cell.", "The remaining notes are on the crystal's structure and ground state.", "The gap in r²SCAN is typically 20 to 30% too narrow, by our tests."], "structure": {"cell": {"a": 10.553, "b": 8.23, "c": 5.495, "beta": 92.14}, "sites": [["Ca", "4e", 0, 0.1014, 0.25], ["Ca", "8f", 0.1157, 0.362, 0.546], ["Al", "8f", 0.2047, 0.1187, 0.912], ["N", "8f", 0.1221, 0.319, 0.0194], ["N", "8f", 0.1632, 0.0734, 0.5817]], "relaxed_in": "r²SCAN", "starting_structure": "a measured one from the Crystallography Open Database"}, "values": {"conductivity_W_per_m_K": 3.1, "conductivity_by_axis_W_per_m_K": {"a": 2.9, "b": 3.2, "c": 3.2}, "principal_conductivities_W_per_m_K": [2.8, 3.2, 3.3], "isotopically_pure_conductivity_W_per_m_K": 3.1, "conductivity_in_100_nm_grains_W_per_m_K": 2.7, "conductivity_by_axis_within_one_100_nm_grain_W_per_m_K": {"a": 2.5, "b": 2.8, "c": 2.8}, "frequency_below_which_heat_is_carried_in_100_nm_grains_cm-1": {"50%": 99, "90%": 453}, "percent_of_heat_by_the_lowest_three_branches_in_100_nm_grains": 57, "lattice_thermal_diffusivity_mm2_per_s": 1.1, "isochoric_heat_capacity_MJ_per_m3_K": 2.88, "heat_carriers": {"median_free_path_nm": 12, "median_speed_km_per_s": 4.4, "median_lifetime_ps": 2.4, "percent_of_heat_capacity_that_carries_half_the_heat": 0.53}, "frequency_below_which_heat_is_carried_cm-1": {"50%": 85, "90%": 396}, "percent_of_heat_by_frequency_cm-1": {"0 to 100": 60, "100 to 200": 18, "200 to 300": 8, "300 to 400": 4, "400 to 500": 3, "500 to 600": 3, "over 600": 4}, "percent_of_heat_by_branch": {"1": 18, "2": 30, "3": 16, "4": 1, "5": 2, "6": 2, "7 to 54": 30}, "modes_that_carry_the_most_heat": [{"branch": 2, "at": "q = (0, 1/5, 0)", "equivalent_wavevectors": 2, "frequency_cm-1": 48, "speed_km_per_s": 5.7, "lifetime_ps": 15, "percent_of_heat": 4.4}, {"branch": 2, "at": "q = (1/5, 0, 0)", "equivalent_wavevectors": 2, "frequency_cm-1": 32, "speed_km_per_s": 5.5, "lifetime_ps": 19, "percent_of_heat": 3.5}, {"branch": 1, "at": "q = (0, 0, 1/7)", "equivalent_wavevectors": 2, "frequency_cm-1": 43, "speed_km_per_s": 5.5, "lifetime_ps": 12, "percent_of_heat": 3.5}, {"branch": 2, "at": "q = (0, 0, 1/7)", "equivalent_wavevectors": 2, "frequency_cm-1": 45, "speed_km_per_s": 5.2, "lifetime_ps": 13, "percent_of_heat": 3.3}, {"branch": 3, "at": "q = (1/5, 0, 0)", "equivalent_wavevectors": 2, "frequency_cm-1": 52, "speed_km_per_s": 8.2, "lifetime_ps": 8.0, "percent_of_heat": 3.3}, {"branch": 3, "at": "q = (0, 1/5, 0)", "equivalent_wavevectors": 2, "frequency_cm-1": 67, "speed_km_per_s": 7.9, "lifetime_ps": 5.0, "percent_of_heat": 2.7}, {"branch": 3, "at": "q = (1/5, 1/5, 0)", "equivalent_wavevectors": 4, "frequency_cm-1": 85, "speed_km_per_s": 7.6, "lifetime_ps": 3.3, "percent_of_heat": 2.6}, {"branch": 2, "at": "q = (0, 1/5, 1/7)", "equivalent_wavevectors": 4, "frequency_cm-1": 58, "speed_km_per_s": 5.5, "lifetime_ps": 5.3, "percent_of_heat": 2.3}], "heat_capacity_weighted_anharmonic_linewidth_percent_of_frequency": 3.8, "cubic_forces_at_classical_thermal_displacements_percent_of_harmonic": 19, "four_phonon_percent_of_heat_carrying_phonons_scattering": 16, "tunnelling_percent_of_conductivity": 27}, "ground_state": {"method": "r²SCAN", "program": "dft", "energy_above_hull_meV_per_atom": 0, "magnetic_order": "none"}, "notes_on_the_results": {"notes": ["The direction of the lowest principal value lies 22° from a.", "The conductivity would be 18% higher without four-phonon scattering, and unchanged in the relaxation-time approximation.", "Our own correction for the longest sound waves, which phono3py's mesh samples poorly, gives 12% of the conductivity.", "Tunnelling isn't calculated again for the mean values without four-phonon scattering, with one isotope of each element and in grains, but is held at 0.84 W/(m K).", "By the fitted force constants, the lowest optical mode at Γ is 127 cm⁻¹, moving the atoms mostly along c, with 97% of its kinetic energy on Ca (84% on Ca2 and 14% on Ca1); and the lowest mode of the waves that double the cell, at q = (1, 0, 1/2), is 91 cm⁻¹, with 84% of its kinetic energy on Ca (73% on Ca2 and 11% on Ca1).", "A separate calculation of its harmonic spectrum, by frozen waves, found no imaginary mode at its own wavevectors."]}, "run_times": {"this_property": ["Drawing of randomly displaced supercells: 2 s on 4 vCPUs (AMD EPYC).", "r²SCAN single point, 70 runs: from 6 s (54 atoms, 2×2×2 k-mesh) to 22 s (90 atoms, 2×2×2 k-mesh) on 16 vCPUs, summing to 13 min.", "r²SCAN single point, 12 runs: from 14 s (54 atoms, 4 k-points) to 22 s (90 atoms, 2 k-points) on 4 vCPUs (AMD EPYC), summing to 3.7 min.", "r²SCAN DFPT permittivity and Born charges with their ground state (18 atoms, 72 k-points, further k-points of its own for the field's response): 42 s on 4 vCPUs (Intel Xeon 6975P-C).", "phono3py and FourPhonon, phonon Boltzmann transport with three-phonon scattering and randomly sampled four-phonon processes, after a fit of force constants to given forces (18 atoms, 350 three-phonon q-points): 6.4 min on 16 vCPUs (AMD EPYC).", "Together these used 5.5 vCPU-hours."]}}